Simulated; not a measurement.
{"subject": "A step of wet etching: the Si–N bond of Si(NH₂)₃–NH₂, attacked in water by HF with acetic acid, with 3 further water molecules", "context": "The cluster is a free molecule that stands for one site of silicon nitride, with no lattice to hold it. The etchant is met in HF diluted with acetic acid. Clusters and etchants are crossed systematically, so this needn't be a workable etch, and one step's rate isn't a film's etch rate.", "cluster_smiles": "N[Si:1](N)(N)[NH2:2]", "etchant_smiles": "[FH:3].CC(O)=O", "numbered_atoms": "1 is the centre, 2 leaves it, and 3 or an atom like it attacks. Protons on N, O, S and halogens are free to move, so the names are of the starting forms.", "total_charge": 0, "method": {"search": "A learned potential (OrbMol-v2), with a correction for the solvent that we fitted to DFT, searched at random for the complexes, intermediates and saddles, with protons passing directly or by way of the other molecules. It kept only paths on which the named etchant breaks the named bond, though a water may bind the centre too, and which leave the cluster's other bonds whole. So an attack by another of the molecules, on another bond or on a capping group may be faster. Most of that search ran on a quicker network that we taught to copy the potential, which then refined the lowest. All structures are closed shells, so no path by way of radicals, or of the solid's own electrons and holes, was searched.", "structures_and_vibrations": "B3LYP-D4 in PySCF, in a C-PCM continuum of water with SMD's radii (but at least 2 Å for metals), then converged the lowest candidates, followed each saddle downhill to both its ends by relaxations in short steps, and gave the vibrations, by differences of its forces. Its basis is def2-SVP on H to F, and def2-TZVP on heavier atoms without the main groups' f functions, with diffuse functions on N, chalcogens and halogens. Every structure, vibration and energy here is from DFT or beyond. ", "energies": "Final energies are single points by PySCF, in the def2-TZVPD basis with density fitting, in SMD's continuum of water at 25 °C, with SMD18's radii for Br and I and at least 2 Å for each metal. Elements past Kr have def2's scalar-relativistic core potentials, and there is no other relativity, no spin–orbit coupling and no counterpoise correction. The second continuum is C-PCM, with 1.2 times the van der Waals radii (1.32 Å for H, and at least 2.4 Å for metals) and no surface tensions. The values in a vacuum are on the same structures. There most ions with two or more negative charges don't bind their last electrons, which only the basis holds in. CCSD(T) is a composite estimate of its basis limit in a vacuum, with ωB97M-V's solvation energy added: Hartree–Fock in quadruple zeta, MP2's correlation extrapolated from triple and quadruple zeta (both by PySCF), and Psi4's DLPNO-CCSD(T) less its local MP2 in triple zeta, with its normal cut-offs, but for a tight one on pairs and looser ones on triples. The bases are jun-cc-pV(n+d)Z for H, B to F and Al to Cl, cc-pwCVnZ for the d block, and aug-cc-pwCVnZ less its highest diffuse shell for the heavier p block, with core potentials from Cu on. The d block's outer cores and the heavier p block's d shells are correlated, and other cores are frozen. On 14 small reactions of ours, the local approximation was 0.014 eV (0.6% of their mean size) from canonical CCSD(T) on average, and at most 0.04 eV (3%), and bound every complex a little too weakly.", "charges_and_bond_orders": "Charges, Wiberg's bond orders (both in intrinsic atomic orbitals) and frontier levels are ωB97M-V's in SMD. Atoms are numbered by their lines in that point's own structure, and angles are in degrees.", "free_energies": "A free energy adds to each method's energy the zero-point and thermal terms of a rigid rotor and harmonic oscillator, with Grimme's free-rotor entropy for soft modes, at 1 mol/L. Each state is the lowest arrangement that was found for it, with no symmetry number or entropy of conformers, so values are for one bond. Changes of conformer and of hydrogen bonds, the moves of protons away from an intermediate's centre or within the reactants' and products' complexes, and a metal's uptake of water are all taken to be fast.", "barriers_and_rates": "The barrier is the largest rise in free energy along the path, from the separate reactants, their complex, or any intermediate that is reached before that rise's top. B3LYP-D4, with estimated thermal terms, judges which minima off the path are so reached. But where such a minimum seemed deep enough to raise the barrier, and its way in lay within about 30 kJ/mol of that top, ωB97M-V at 25 °C settles it for all methods. Every method's barrier is along the path that is lowest by ωB97M-V, which needn't be its own lowest. Rates are Eyring's, with no tunnelling or recrossing. The continuum is that of pure water at 25 °C at every temperature, which is a rough stand-in for a hot or concentrated bath, and its own entropy is counted in the energy. Bringing molecules together costs a gas's entropy here, so a barrier from the separate reactants probably grows too fast with temperature, by roughly 15 kJ/mol in 100 K, and these rates give no reliable activation energy."}, "known_errors": "These calculations missed their check against measurements, in every method. On 31 measured rates of molecules in water, ωB97M-V's barriers are 13 kJ/mol (17%) off on average, which is over a hundredfold in rate. It orders 49 of 53 clearly different pairs of molecules' rates rightly, but its differences are about as far off as the measured ones are large. Against 19 etch rates of Si, Ge and their compounds, each taken as one site's barrier, it's 27 kJ/mol (30%) off, and orders only 16 of 21 clear pairs rightly, so it doesn't predict selectivities. Its 22 activation energies are 30 kJ/mol (51%) too low on average. No molecule tested an oxidation, fluoride's attack on Si, or any bond of Si or Ge but Si–O, and nothing tested HfO₂, ZrO₂, a low-k film or any III–V compound but AlN. For Si–N bonds, ωB97M-V's barriers are 38 kJ/mol (40%) too low on average against six etch rates of silicon nitride, and they wrongly make it faster than silica in dilute HF. In our own tests, three new searches in place of the one, with an earlier and less thorough way of following them up, moved 102 barriers by 4 kJ/mol (6%) on average, 13 of them by over 10, and by at most 26. Converging and vibrating the structures again in a triple-zeta basis on every atom moved 21 smaller cases' barriers by 1.2 kJ/mol (1.4%) on average, and by at most 4. The forces leave out the grid's response. Adding it, on a finer grid, moved 34 structures' free energies by 0.3 kJ/mol on average (0.4% of a typical barrier), and by at most 3.", "separate_reactants": {"about": "The zero of every level is the cluster alone at 1 mol/L, and the etchant together with its waters at 1 mol/L, each in the continuum. That leaves out the coming together of C₂H₄O₂ and HF from a dilute bath, whose free energy is +5 kJ/mol by ωB97M-V at 1 mol/L, from three waters round each.", "cluster": {"centre": "Si2", "centre's_charge": 1.73, "centre's_neighbours": [{"atoms": "Si2–N5", "group": "NH₂, which leaves", "length_ang": 1.724, "bond_order": 0.8, "charge": -1.06, "hydrogen_bonds_accepted": 0}, {"atoms": "Si2–N1", "group": "NH₂", "length_ang": 1.724, "bond_order": 0.8, "charge": -1.06, "hydrogen_bonds_accepted": 0, "angle_from_the_leaving_atom": 103}, {"atoms": "Si2–N3", "group": "NH₂", "length_ang": 1.724, "bond_order": 0.8, "charge": -1.06, "hydrogen_bonds_accepted": 0, "angle_from_the_leaving_atom": 103}, {"atoms": "Si2–N4", "group": "NH₂", "length_ang": 1.724, "bond_order": 0.8, "charge": -1.06, "hydrogen_bonds_accepted": 0, "angle_from_the_leaving_atom": 123}], "highest_filled_eV": -9.204, "lowest_empty_eV": 0.841}, "etchant_with_its_waters": {"molecules": "C₂H₄O₂ + HF + 3 H₂O", "highest_filled_eV": -10.749}}, "mechanism": "associative: the centre takes a new group, and the bond breaks afterwards", "lowest_path_found": [{"point": "the reactants' complex", "molecules": "SiH₉N₄⁺ + C₂H₃O₂⁻ + HF + 3 H₂O", "free_energy_at_25_C_kJ_per_mol": {"ωB97M-V": -12.9, "PBE0-D3(BJ)": -23.3, "r²SCAN-D4": -22.3, "LC-ωPBE-D3(BJ)": -19.9, "ωB97M-V in C-PCM": -2.1}, "energy_without_thermal_terms_by_ωB97M-V_kJ_per_mol": -72.0, "centre": "Si2", "centre's_charge": 1.77, "centre's_neighbours": [{"atoms": "Si2–N5", "group": "NH₃, which leaves", "length_ang": 1.838, "bond_order": 0.56, "charge": -0.81, "hydrogen_bonds_accepted": 0}, {"atoms": "Si2–N1", "group": "NH₂", "length_ang": 1.693, "bond_order": 0.88, "charge": -1.05, "hydrogen_bonds_accepted": 0, "angle_from_the_leaving_atom": 101}, {"atoms": "Si2–N3", "group": "NH₂", "length_ang": 1.722, "bond_order": 0.79, "charge": -1.02, "hydrogen_bonds_accepted": 1, "angle_from_the_leaving_atom": 100}, {"atoms": "Si2–N4", "group": "NH₂", "length_ang": 1.687, "bond_order": 0.89, "charge": -1.04, "hydrogen_bonds_accepted": 0, "angle_from_the_leaving_atom": 114}]}, {"point": "saddle 1", "what": "Between the two ends of its descents, Si2–F6 forms.", "unstable_mode_per_cm": "136i", "that_mode_mostly_changes": ["Si2–F6"], "free_energy_at_25_C_kJ_per_mol": {"ωB97M-V": -4.4, "PBE0-D3(BJ)": -1.6, "r²SCAN-D4": -7.2, "LC-ωPBE-D3(BJ)": -4.4, "ωB97M-V in C-PCM": 11.6}, "energy_without_thermal_terms_by_ωB97M-V_kJ_per_mol": -75.4, "centre": "Si2", "centre's_charge": 1.75, "centre's_neighbours": [{"atoms": "Si2–N5", "group": "NH₃, which leaves", "length_ang": 1.866, "bond_order": 0.52, "charge": -0.78, "hydrogen_bonds_accepted": 0}, {"atoms": "Si2–N1", "group": "NH₂", "length_ang": 1.721, "bond_order": 0.82, "charge": -1.0, "hydrogen_bonds_accepted": 1, "angle_from_the_leaving_atom": 110}, {"atoms": "Si2–N3", "group": "NH₂", "length_ang": 1.722, "bond_order": 0.81, "charge": -1.0, "hydrogen_bonds_accepted": 1, "angle_from_the_leaving_atom": 108}, {"atoms": "Si2–N4", "group": "NH₂", "length_ang": 1.734, "bond_order": 0.79, "charge": -1.06, "hydrogen_bonds_accepted": 0, "angle_from_the_leaving_atom": 102}, {"atoms": "Si2–F6", "group": "F", "length_ang": 2.224, "bond_order": 0.19, "charge": -0.64, "hydrogen_bonds_accepted": 2, "angle_from_the_leaving_atom": 76}]}, {"point": "intermediate 1", "what": "an adduct", "molecules": "SiH₉N₄F + C₂H₄O₂ + 3 H₂O", "free_energy_at_25_C_kJ_per_mol": {"ωB97M-V": -49.2, "PBE0-D3(BJ)": -54.2, "r²SCAN-D4": -57.4, "LC-ωPBE-D3(BJ)": -55.3, "ωB97M-V in C-PCM": -33.5}, "energy_without_thermal_terms_by_ωB97M-V_kJ_per_mol": -122.4, "centre": "Si2", "centre's_charge": 1.78, "centre's_neighbours": [{"atoms": "Si2–N5", "group": "NH₃, which leaves", "length_ang": 2.008, "bond_order": 0.41, "charge": -0.78, "hydrogen_bonds_accepted": 0}, {"atoms": "Si2–N1", "group": "NH₂", "length_ang": 1.751, "bond_order": 0.75, "charge": -1.0, "hydrogen_bonds_accepted": 1, "angle_from_the_leaving_atom": 89}, {"atoms": "Si2–N3", "group": "NH₂", "length_ang": 1.776, "bond_order": 0.7, "charge": -0.96, "hydrogen_bonds_accepted": 1, "angle_from_the_leaving_atom": 88}, {"atoms": "Si2–N4", "group": "NH₂", "length_ang": 1.749, "bond_order": 0.76, "charge": -1.01, "hydrogen_bonds_accepted": 1, "angle_from_the_leaving_atom": 87}, {"atoms": "Si2–F6", "group": "F", "length_ang": 1.712, "bond_order": 0.49, "charge": -0.65, "hydrogen_bonds_accepted": 0, "angle_from_the_leaving_atom": 178}]}, {"point": "saddle 2", "what": "Between the two ends of its descents, H16 moves from O10 to N3.", "unstable_mode_per_cm": "653i", "that_mode_mostly_changes": ["N3–H16", "O10–H16"], "free_energy_at_25_C_kJ_per_mol": {"ωB97M-V": -51.1, "PBE0-D3(BJ)": -58.9, "r²SCAN-D4": -63.3, "LC-ωPBE-D3(BJ)": -59.3, "ωB97M-V in C-PCM": -34.0}, "energy_without_thermal_terms_by_ωB97M-V_kJ_per_mol": -118.7, "note": "By ωB97M-V, with the thermal terms, it lies under a neighbouring minimum, and so is no barrier from that side.", "centre": "Si2", "centre's_charge": 1.79, "centre's_neighbours": [{"atoms": "Si2–N5", "group": "NH₃, which leaves", "length_ang": 2.0, "bond_order": 0.42, "charge": -0.78, "hydrogen_bonds_accepted": 0}, {"atoms": "Si2–N1", "group": "NH₂", "length_ang": 1.745, "bond_order": 0.76, "charge": -1.0, "hydrogen_bonds_accepted": 1, "angle_from_the_leaving_atom": 89}, {"atoms": "Si2–N3", "group": "NH₂", "length_ang": 1.796, "bond_order": 0.65, "charge": -0.92, "hydrogen_bonds_accepted": 1, "angle_from_the_leaving_atom": 88}, {"atoms": "Si2–N4", "group": "NH₂", "length_ang": 1.743, "bond_order": 0.77, "charge": -1.01, "hydrogen_bonds_accepted": 1, "angle_from_the_leaving_atom": 87}, {"atoms": "Si2–F6", "group": "F", "length_ang": 1.709, "bond_order": 0.49, "charge": -0.65, "hydrogen_bonds_accepted": 0, "angle_from_the_leaving_atom": 178}], "other_changing_bonds": [{"atoms": "N3–H16", "length_ang": 1.38, "bond_order": 0.35}, {"atoms": "O10–H16", "length_ang": 1.15, "bond_order": 0.49}]}, {"point": "intermediate 2", "what": "an adduct", "molecules": "SiH₁₀N₄F⁺ + C₂H₃O₂⁻ + 3 H₂O", "free_energy_at_25_C_kJ_per_mol": {"ωB97M-V": -76.6, "PBE0-D3(BJ)": -79.8, "r²SCAN-D4": -84.6, "LC-ωPBE-D3(BJ)": -79.9, "ωB97M-V in C-PCM": -61.9}, "energy_without_thermal_terms_by_ωB97M-V_kJ_per_mol": -159.4, "note": "It's the same molecule as intermediate 6, but for its conformer and any protons away from the centre, with a like group named as the one that leaves. So no saddle need be crossed between them.", "centre": "Si2", "centre's_charge": 1.79, "centre's_neighbours": [{"atoms": "Si2–N5", "group": "NH₃, which leaves", "length_ang": 1.867, "bond_order": 0.53, "charge": -0.79, "hydrogen_bonds_accepted": 0}, {"atoms": "Si2–N1", "group": "NH₃", "length_ang": 1.973, "bond_order": 0.44, "charge": -0.78, "hydrogen_bonds_accepted": 0, "angle_from_the_leaving_atom": 88}, {"atoms": "Si2–N3", "group": "NH₂", "length_ang": 1.735, "bond_order": 0.78, "charge": -1.01, "hydrogen_bonds_accepted": 1, "angle_from_the_leaving_atom": 113}, {"atoms": "Si2–N4", "group": "NH₂", "length_ang": 1.706, "bond_order": 0.86, "charge": -1.03, "hydrogen_bonds_accepted": 0, "angle_from_the_leaving_atom": 116}, {"atoms": "Si2–F6", "group": "F", "length_ang": 1.703, "bond_order": 0.5, "charge": -0.65, "hydrogen_bonds_accepted": 0, "angle_from_the_leaving_atom": 88}]}, {"point": "saddle 3", "what": "Between the two ends of its descents, Si2–O13 forms.", "unstable_mode_per_cm": "54i", "that_mode_mostly_changes": ["Si2–O13"], "free_energy_at_25_C_kJ_per_mol": {"ωB97M-V": -44.0, "PBE0-D3(BJ)": -40.7, "r²SCAN-D4": -48.7, "LC-ωPBE-D3(BJ)": -44.7, "ωB97M-V in C-PCM": -27.7}, "energy_without_thermal_terms_by_ωB97M-V_kJ_per_mol": -116.0, "note": "By ωB97M-V, with the thermal terms, it lies under a neighbouring minimum, and so is no barrier from that side.", "centre": "Si2", "centre's_charge": 1.8, "centre's_neighbours": [{"atoms": "Si2–N5", "group": "NH₃, which leaves", "length_ang": 1.934, "bond_order": 0.48, "charge": -0.77, "hydrogen_bonds_accepted": 0}, {"atoms": "Si2–N1", "group": "NH₂", "length_ang": 1.749, "bond_order": 0.77, "charge": -1.0, "hydrogen_bonds_accepted": 1, "angle_from_the_leaving_atom": 88}, {"atoms": "Si2–N3", "group": "NH₂", "length_ang": 1.719, "bond_order": 0.79, "charge": -1.07, "hydrogen_bonds_accepted": 0, "angle_from_the_leaving_atom": 101}, {"atoms": "Si2–N4", "group": "NH₃", "length_ang": 1.965, "bond_order": 0.44, "charge": -0.76, "hydrogen_bonds_accepted": 0, "angle_from_the_leaving_atom": 157}, {"atoms": "Si2–F6", "group": "F", "length_ang": 1.668, "bond_order": 0.55, "charge": -0.61, "hydrogen_bonds_accepted": 0, "angle_from_the_leaving_atom": 86}, {"atoms": "Si2–O13", "group": "OH₂", "length_ang": 2.88, "bond_order": 0.07, "charge": -0.81, "hydrogen_bonds_accepted": 0, "angle_from_the_leaving_atom": 83}], "other_imaginary_modes_counted_as_real_per_cm": ["6i"]}, {"point": "intermediate 3", "what": "an adduct", "molecules": "SiH₁₂N₄OF⁺ + C₂H₃O₂⁻ + 2 H₂O", "free_energy_at_25_C_kJ_per_mol": {"ωB97M-V": -39.4, "PBE0-D3(BJ)": -43.3, "r²SCAN-D4": -54.0, "LC-ωPBE-D3(BJ)": -45.9, "ωB97M-V in C-PCM": -24.0}, "energy_without_thermal_terms_by_ωB97M-V_kJ_per_mol": -125.7, "centre": "Si2", "centre's_charge": 1.76, "centre's_neighbours": [{"atoms": "Si2–N5", "group": "NH₃, which leaves", "length_ang": 1.971, "bond_order": 0.46, "charge": -0.76, "hydrogen_bonds_accepted": 0}, {"atoms": "Si2–N1", "group": "NH₂", "length_ang": 1.812, "bond_order": 0.65, "charge": -1.01, "hydrogen_bonds_accepted": 1, "angle_from_the_leaving_atom": 90}, {"atoms": "Si2–N3", "group": "NH₂", "length_ang": 1.815, "bond_order": 0.66, "charge": -0.99, "hydrogen_bonds_accepted": 1, "angle_from_the_leaving_atom": 173}, {"atoms": "Si2–N4", "group": "NH₃", "length_ang": 1.98, "bond_order": 0.44, "charge": -0.76, "hydrogen_bonds_accepted": 0, "angle_from_the_leaving_atom": 87}, {"atoms": "Si2–F6", "group": "F", "length_ang": 1.718, "bond_order": 0.49, "charge": -0.65, "hydrogen_bonds_accepted": 0, "angle_from_the_leaving_atom": 85}, {"atoms": "Si2–O13", "group": "OH₂", "length_ang": 1.864, "bond_order": 0.45, "charge": -0.73, "hydrogen_bonds_accepted": 0, "angle_from_the_leaving_atom": 84}]}, {"point": "saddle 4", "what": "Between the two ends of its descents, H31 moves from O13 to O9.", "unstable_mode_per_cm": "606i", "that_mode_mostly_changes": ["O9–H31", "O13–H31"], "free_energy_at_25_C_kJ_per_mol": {"ωB97M-V": -53.8, "PBE0-D3(BJ)": -53.9, "r²SCAN-D4": -65.6, "LC-ωPBE-D3(BJ)": -58.2, "ωB97M-V in C-PCM": -44.8}, "energy_without_thermal_terms_by_ωB97M-V_kJ_per_mol": -126.5, "note": "By ωB97M-V, with the thermal terms, it lies under a neighbouring minimum, and so is no barrier from that side.", "centre": "Si2", "centre's_charge": 1.76, "centre's_neighbours": [{"atoms": "Si2–N5", "group": "NH₃, which leaves", "length_ang": 1.96, "bond_order": 0.45, "charge": -0.76, "hydrogen_bonds_accepted": 0}, {"atoms": "Si2–N1", "group": "NH₂", "length_ang": 1.81, "bond_order": 0.65, "charge": -1.0, "hydrogen_bonds_accepted": 1, "angle_from_the_leaving_atom": 93}, {"atoms": "Si2–N3", "group": "NH₂", "length_ang": 1.784, "bond_order": 0.7, "charge": -1.07, "hydrogen_bonds_accepted": 0, "angle_from_the_leaving_atom": 96}, {"atoms": "Si2–N4", "group": "NH₃", "length_ang": 1.991, "bond_order": 0.42, "charge": -0.75, "hydrogen_bonds_accepted": 0, "angle_from_the_leaving_atom": 170}, {"atoms": "Si2–F6", "group": "F", "length_ang": 1.728, "bond_order": 0.48, "charge": -0.66, "hydrogen_bonds_accepted": 0, "angle_from_the_leaving_atom": 88}, {"atoms": "Si2–O13", "group": "OH₂", "length_ang": 1.868, "bond_order": 0.45, "charge": -0.78, "hydrogen_bonds_accepted": 0, "angle_from_the_leaving_atom": 86}], "other_changing_bonds": [{"atoms": "O9–H31", "length_ang": 1.233, "bond_order": 0.4}, {"atoms": "O13–H31", "length_ang": 1.184, "bond_order": 0.44}], "other_imaginary_modes_counted_as_real_per_cm": ["42i"]}, {"point": "intermediate 4", "what": "an adduct", "molecules": "SiH₁₁N₄OF + C₂H₄O₂ + 2 H₂O", "free_energy_at_25_C_kJ_per_mol": {"ωB97M-V": -59.9, "PBE0-D3(BJ)": -60.0, "r²SCAN-D4": -69.5, "LC-ωPBE-D3(BJ)": -65.0, "ωB97M-V in C-PCM": -49.0}, "energy_without_thermal_terms_by_ωB97M-V_kJ_per_mol": -141.1, "centre": "Si2", "centre's_charge": 1.76, "centre's_neighbours": [{"atoms": "Si2–N5", "group": "NH₃, which leaves", "length_ang": 1.978, "bond_order": 0.43, "charge": -0.75, "hydrogen_bonds_accepted": 0}, {"atoms": "Si2–N1", "group": "NH₂", "length_ang": 1.81, "bond_order": 0.64, "charge": -1.0, "hydrogen_bonds_accepted": 1, "angle_from_the_leaving_atom": 93}, {"atoms": "Si2–N3", "group": "NH₂", "length_ang": 1.825, "bond_order": 0.64, "charge": -0.99, "hydrogen_bonds_accepted": 1, "angle_from_the_leaving_atom": 93}, {"atoms": "Si2–N4", "group": "NH₃", "length_ang": 1.992, "bond_order": 0.42, "charge": -0.75, "hydrogen_bonds_accepted": 0, "angle_from_the_leaving_atom": 172}, {"atoms": "Si2–F6", "group": "F", "length_ang": 1.74, "bond_order": 0.47, "charge": -0.66, "hydrogen_bonds_accepted": 0, "angle_from_the_leaving_atom": 87}, {"atoms": "Si2–O13", "group": "OH", "length_ang": 1.79, "bond_order": 0.53, "charge": -0.86, "hydrogen_bonds_accepted": 1, "angle_from_the_leaving_atom": 88}]}, {"point": "saddle 5", "what": "Between the two ends of its descents, H27 moves from O11 to N3.", "unstable_mode_per_cm": "1019i", "that_mode_mostly_changes": ["O11–H27", "N3–H27"], "free_energy_at_25_C_kJ_per_mol": {"ωB97M-V": -48.0, "PBE0-D3(BJ)": -53.8, "r²SCAN-D4": -66.2, "LC-ωPBE-D3(BJ)": -57.0, "ωB97M-V in C-PCM": -36.8}, "energy_without_thermal_terms_by_ωB97M-V_kJ_per_mol": -125.7, "centre": "Si2", "centre's_charge": 1.77, "centre's_neighbours": [{"atoms": "Si2–N5", "group": "NH₃, which leaves", "length_ang": 1.966, "bond_order": 0.45, "charge": -0.75, "hydrogen_bonds_accepted": 0}, {"atoms": "Si2–N1", "group": "NH₂", "length_ang": 1.805, "bond_order": 0.66, "charge": -1.01, "hydrogen_bonds_accepted": 1, "angle_from_the_leaving_atom": 92}, {"atoms": "Si2–N3", "group": "NH₃", "length_ang": 1.876, "bond_order": 0.56, "charge": -0.87, "hydrogen_bonds_accepted": 0, "angle_from_the_leaving_atom": 92}, {"atoms": "Si2–N4", "group": "NH₃", "length_ang": 1.971, "bond_order": 0.45, "charge": -0.76, "hydrogen_bonds_accepted": 0, "angle_from_the_leaving_atom": 173}, {"atoms": "Si2–F6", "group": "F", "length_ang": 1.731, "bond_order": 0.48, "charge": -0.66, "hydrogen_bonds_accepted": 0, "angle_from_the_leaving_atom": 86}, {"atoms": "Si2–O13", "group": "OH", "length_ang": 1.775, "bond_order": 0.55, "charge": -0.86, "hydrogen_bonds_accepted": 1, "angle_from_the_leaving_atom": 88}], "other_changing_bonds": [{"atoms": "N3–H27", "length_ang": 1.281, "bond_order": 0.45}, {"atoms": "O11–H27", "length_ang": 1.235, "bond_order": 0.42}]}, {"point": "intermediate 5", "what": "an adduct", "molecules": "SiH₁₂N₄OF⁺ + C₂H₃O₂⁻ + 2 H₂O", "free_energy_at_25_C_kJ_per_mol": {"ωB97M-V": -111.3, "PBE0-D3(BJ)": -109.7, "r²SCAN-D4": -118.6, "LC-ωPBE-D3(BJ)": -117.3, "ωB97M-V in C-PCM": -88.1}, "energy_without_thermal_terms_by_ωB97M-V_kJ_per_mol": -202.4, "centre": "Si2", "centre's_charge": 1.78, "centre's_neighbours": [{"atoms": "Si2–N5", "group": "NH₃, which leaves", "length_ang": 1.946, "bond_order": 0.47, "charge": -0.76, "hydrogen_bonds_accepted": 0}, {"atoms": "Si2–N1", "group": "NH₃", "length_ang": 1.978, "bond_order": 0.44, "charge": -0.76, "hydrogen_bonds_accepted": 0, "angle_from_the_leaving_atom": 173}, {"atoms": "Si2–N3", "group": "NH₃", "length_ang": 1.969, "bond_order": 0.46, "charge": -0.76, "hydrogen_bonds_accepted": 0, "angle_from_the_leaving_atom": 90}, {"atoms": "Si2–N4", "group": "NH₂", "length_ang": 1.792, "bond_order": 0.67, "charge": -1.02, "hydrogen_bonds_accepted": 1, "angle_from_the_leaving_atom": 92}, {"atoms": "Si2–F6", "group": "F", "length_ang": 1.737, "bond_order": 0.47, "charge": -0.63, "hydrogen_bonds_accepted": 1, "angle_from_the_leaving_atom": 86}, {"atoms": "Si2–O11", "group": "OH", "length_ang": 1.721, "bond_order": 0.63, "charge": -0.95, "hydrogen_bonds_accepted": 0, "angle_from_the_leaving_atom": 92}]}, {"point": "saddle 6", "what": "Between the two ends of its descents, Si2–N5 breaks.", "unstable_mode_per_cm": "123i", "that_mode_mostly_changes": ["Si2–N5"], "free_energy_at_25_C_kJ_per_mol": {"ωB97M-V": -73.5, "PBE0-D3(BJ)": -70.6, "r²SCAN-D4": -79.7, "LC-ωPBE-D3(BJ)": -73.2, "ωB97M-V in C-PCM": -62.9}, "energy_without_thermal_terms_by_ωB97M-V_kJ_per_mol": -150.1, "centre": "Si2", "centre's_charge": 1.82, "centre's_neighbours": [{"atoms": "Si2–N5", "group": "NH₃, which leaves", "length_ang": 2.849, "bond_order": 0.1, "charge": -0.84, "hydrogen_bonds_accepted": 0}, {"atoms": "Si2–N1", "group": "NH₃", "length_ang": 1.869, "bond_order": 0.52, "charge": -0.79, "hydrogen_bonds_accepted": 0, "angle_from_the_leaving_atom": 174}, {"atoms": "Si2–N3", "group": "NH₃", "length_ang": 1.936, "bond_order": 0.46, "charge": -0.77, "hydrogen_bonds_accepted": 0, "angle_from_the_leaving_atom": 85}, {"atoms": "Si2–N4", "group": "NH₂", "length_ang": 1.748, "bond_order": 0.77, "charge": -1.0, "hydrogen_bonds_accepted": 1, "angle_from_the_leaving_atom": 78}, {"atoms": "Si2–F6", "group": "F", "length_ang": 1.699, "bond_order": 0.52, "charge": -0.64, "hydrogen_bonds_accepted": 0, "angle_from_the_leaving_atom": 92}, {"atoms": "Si2–O11", "group": "OH", "length_ang": 1.681, "bond_order": 0.71, "charge": -0.91, "hydrogen_bonds_accepted": 0, "angle_from_the_leaving_atom": 76}]}, {"point": "the products' complex", "molecules": "SiH₉N₃OF⁺ + C₂H₃O₂⁻ + NH₃ + 2 H₂O", "free_energy_at_25_C_kJ_per_mol": {"ωB97M-V": -124.2, "PBE0-D3(BJ)": -124.2, "r²SCAN-D4": -135.2, "LC-ωPBE-D3(BJ)": -125.6, "ωB97M-V in C-PCM": -109.7}, "energy_without_thermal_terms_by_ωB97M-V_kJ_per_mol": -198.8, "centre": "Si2", "centre's_charge": 1.83, "centre's_neighbours": [{"atoms": "Si2–N5", "group": "NH₃, which leaves", "length_ang": 3.812, "bond_order": 0, "charge": -0.83, "hydrogen_bonds_accepted": 1}, {"atoms": "Si2–N1", "group": "NH₃", "length_ang": 1.963, "bond_order": 0.44, "charge": -0.76, "hydrogen_bonds_accepted": 0}, {"atoms": "Si2–N3", "group": "NH₃", "length_ang": 1.921, "bond_order": 0.49, "charge": -0.78, "hydrogen_bonds_accepted": 0}, {"atoms": "Si2–N4", "group": "NH₂", "length_ang": 1.724, "bond_order": 0.8, "charge": -1.03, "hydrogen_bonds_accepted": 1}, {"atoms": "Si2–F6", "group": "F", "length_ang": 1.648, "bond_order": 0.56, "charge": -0.61, "hydrogen_bonds_accepted": 0}, {"atoms": "Si2–O11", "group": "OH", "length_ang": 1.637, "bond_order": 0.79, "charge": -0.96, "hydrogen_bonds_accepted": 0}]}], "barrier": {"at_25_C_kJ_per_mol": {"ωB97M-V": 39.4, "PBE0-D3(BJ)": 41.4, "r²SCAN-D4": 38.9, "LC-ωPBE-D3(BJ)": 44.1, "ωB97M-V in C-PCM": 42.0}, "range_over_the_methods_kJ_per_mol": 5.2, "that_range_as_percent_of_ωB97M-V's_barrier": 13, "by_ωB97M-V_it_runs": "from intermediate 6, a side well that is reached more easily than that top, to intermediate 3", "its_parts_by_ωB97M-V_kJ_per_mol": {"energy_in_a_vacuum": 59.3, "the_continuum": -29.9, "zero_point_energy": 2.9, "thermal_enthalpy": -4.7, "minus_T_times_entropy": 11.7}, "the_same_rise_by_the_structures'_B3LYP-D4_kJ_per_mol": 50.8}, "rates": [{"celsius": 25, "barrier_by_ωB97M-V_kJ_per_mol": 39.4, "log10_of_the_rate_per_second_with_1_mol_per_L_of_etchant_with_its_parts_together": {"ωB97M-V": 5.9, "PBE0-D3(BJ)": 5.5, "r²SCAN-D4": 6.0, "LC-ωPBE-D3(BJ)": 5.1, "ωB97M-V in C-PCM": 5.4}}, {"celsius": 80, "barrier_by_ωB97M-V_kJ_per_mol": 41.2, "log10_of_the_rate_per_second_with_1_mol_per_L_of_etchant_with_its_parts_together": {"ωB97M-V": 6.8, "PBE0-D3(BJ)": 6.8, "r²SCAN-D4": 7.2, "LC-ωPBE-D3(BJ)": 6.4, "ωB97M-V in C-PCM": 6.4}}], "another_path": {"mechanism": "associative: the centre takes a new group, and the bond breaks afterwards", "points": ["the reactants' complex", {"point": "saddle 7", "what": "Between the two ends of its descents, Si2–F6 forms.", "unstable_mode_per_cm": "169i", "that_mode_mostly_changes": ["Si2–F6"], "free_energy_at_25_C_kJ_per_mol": {"ωB97M-V": 7.6, "PBE0-D3(BJ)": 6.0, "r²SCAN-D4": 0.6, "LC-ωPBE-D3(BJ)": 2.4, "ωB97M-V in C-PCM": 27.6}, "energy_without_thermal_terms_by_ωB97M-V_kJ_per_mol": -62.6, "centre": "Si2", "centre's_charge": 1.78, "centre's_neighbours": [{"atoms": "Si2–N5", "group": "NH₃, which leaves", "length_ang": 1.829, "bond_order": 0.57, "charge": -0.8, "hydrogen_bonds_accepted": 0}, {"atoms": "Si2–N1", "group": "NH₂", "length_ang": 1.706, "bond_order": 0.84, "charge": -1.06, "hydrogen_bonds_accepted": 0, "angle_from_the_leaving_atom": 106}, {"atoms": "Si2–N3", "group": "NH₂", "length_ang": 1.675, "bond_order": 0.94, "charge": -1.01, "hydrogen_bonds_accepted": 0, "angle_from_the_leaving_atom": 115}, {"atoms": "Si2–N4", "group": "NH₃", "length_ang": 1.814, "bond_order": 0.6, "charge": -0.8, "hydrogen_bonds_accepted": 0, "angle_from_the_leaving_atom": 103}, {"atoms": "Si2–F6", "group": "F", "length_ang": 2.372, "bond_order": 0.15, "charge": -0.7, "hydrogen_bonds_accepted": 2, "angle_from_the_leaving_atom": 75}]}, "intermediate 2", "saddle 3", "intermediate 3", "saddle 4", "intermediate 4", "saddle 5", "intermediate 5", "saddle 6", "the products' complex"], "barrier_at_25_C_kJ_per_mol": {"ωB97M-V": 39.4, "PBE0-D3(BJ)": 41.4, "r²SCAN-D4": 38.9, "LC-ωPBE-D3(BJ)": 44.1, "ωB97M-V in C-PCM": 42.0}}, "other_minima": [{"point": "intermediate 6", "what": "an adduct", "molecules": "SiH₁₀N₄F⁺ + C₂H₃O₂⁻ + 3 H₂O", "free_energy_at_25_C_kJ_per_mol": {"ωB97M-V": -78.8, "PBE0-D3(BJ)": -82.2, "r²SCAN-D4": -85.0, "LC-ωPBE-D3(BJ)": -83.4, "ωB97M-V in C-PCM": -66.1}, "energy_without_thermal_terms_by_ωB97M-V_kJ_per_mol": -155.1, "note": "It's the same molecule as intermediate 2, but for its conformer and any protons away from the centre, with a like group named as the one that leaves. So no saddle need be crossed between them.", "centre": "Si2", "centre's_charge": 1.79, "centre's_neighbours": [{"atoms": "Si2–N5", "group": "NH₂, which leaves", "length_ang": 1.732, "bond_order": 0.79, "charge": -1.01, "hydrogen_bonds_accepted": 1}, {"atoms": "Si2–N1", "group": "NH₃", "length_ang": 1.864, "bond_order": 0.53, "charge": -0.8, "hydrogen_bonds_accepted": 0, "angle_from_the_leaving_atom": 112}, {"atoms": "Si2–N3", "group": "NH₃", "length_ang": 1.977, "bond_order": 0.44, "charge": -0.78, "hydrogen_bonds_accepted": 0, "angle_from_the_leaving_atom": 89}, {"atoms": "Si2–N4", "group": "NH₂", "length_ang": 1.706, "bond_order": 0.85, "charge": -1.04, "hydrogen_bonds_accepted": 0, "angle_from_the_leaving_atom": 131}, {"atoms": "Si2–F6", "group": "F", "length_ang": 1.702, "bond_order": 0.5, "charge": -0.65, "hydrogen_bonds_accepted": 0, "angle_from_the_leaving_atom": 93}]}], "net_reaction": {"about": "That bond's reaction with the neutral reagent, between separate molecules in the continuum with no explicit water, each at 1 mol/L but for water, which is pure. Against eight measured equilibria, ωB97M-V's net reactions are 28 kJ/mol (109%) too favourable for the four in which HF replaces a borate's OH, and 6 (47%) off on average for the rest. Against the NBS tables (Wagman et al., J. Phys. Chem. Ref. Data 11, Suppl. 2, 1982), ωB97M-V in SMD hydrates a lone HF 14 kJ/mol (43%) too weakly, and a water 4 kJ/mol (16%) too strongly, which by itself makes the side with HF too high.", "smiles": "F + N[Si](N)(N)N >> N + N[Si](N)(N)F", "free_energy_at_25_C_kJ_per_mol": {"ωB97M-V": -97.4, "PBE0-D3(BJ)": -93.3, "r²SCAN-D4": -100.8, "LC-ωPBE-D3(BJ)": -94.6, "CCSD(T)": -95.3, "ωB97M-V in C-PCM": -98.0}, "energy_without_thermal_terms_by_ωB97M-V_kJ_per_mol": -91.0}, "other_saddles_or_held_points": {"about": "These are the structures' own B3LYP-D4 energies, with no thermal terms, above the reactants' complex. None is on the paths above.", "list": [{"between": ["intermediate 5", "an adduct"], "is_a_saddle": true, "energy_kJ_per_mol": -76.1, "changing_bonds_ang": ["N–H 1.23", "O–H 1.29"]}, {"between": ["an adduct", "an adduct"], "is_a_saddle": true, "energy_kJ_per_mol": -67.7, "changing_bonds_ang": ["O–H 1.16", "O–H 1.28"]}, {"between": ["the products' complex", "an adduct"], "is_a_saddle": true, "energy_kJ_per_mol": -29.7, "changing_bonds_ang": ["Si–N 3.00"]}, {"between": ["intermediate 6", "an adduct"], "is_a_saddle": true, "energy_kJ_per_mol": -8.6, "changing_bonds_ang": ["Si–O 2.54"]}, {"between": ["the products' complex", "intermediate 2"], "is_a_saddle": true, "energy_kJ_per_mol": -3.3, "changing_bonds_ang": ["Si–N 3.13"]}, {"between": ["the reactants' complex", "intermediate 6"], "is_a_saddle": true, "energy_kJ_per_mol": 23.8, "changing_bonds_ang": ["Si–F 2.40"]}]}, "starts_in_the_search": 7703, "series": ["Si–NH₂, with NH₂ or OH on the centre, in which what changes is the number of OH groups on the centre", "Si–NH₂, with NH₂ or F on the centre, in which what changes is the number of F groups on the centre", "Si–NH₂, with NH₂ or NHSiH₃ on the centre, in which what changes is the number of NHSiH₃ groups on the centre", "Si(NH₂)₃ bound to N, in which what changes is the group that leaves", "Si(NH₂)₃–NH₂ with each etchant"], "structures_ang": {"the separate cluster": ["N -1.198 -1.166 0.421", "Si 0.000 -0.001 -0.001", "N 0.064 1.573 0.702", "N -0.334 0.322 -1.661", "N 1.466 -0.730 0.536", "H -1.166 -1.616 1.333", "H -2.162 -1.032 0.125", "H -0.646 2.262 0.464", "H 0.356 1.682 1.670", "H -0.529 -0.448 -2.296", "H 0.169 1.063 -2.143", "H 2.333 -0.197 0.517", "H 1.647 -1.711 0.332"], "the reactants' complex": ["N 3.043 -0.838 -0.218", "Si 1.623 -1.103 0.665", "N 0.797 0.108 1.570", "N 1.829 -2.412 1.708", "N 0.409 -1.397 -0.683", "F 2.109 0.287 -2.800", "C -0.850 3.386 -1.007", "C -0.192 2.122 -1.507", "O -0.807 1.027 -1.398", "O 0.981 2.217 -2.002", "O -1.930 -0.676 2.076", "O -3.077 0.837 0.065", "O -1.726 -2.894 0.503", "H 3.931 -0.677 0.251", "H 2.998 -0.385 -1.133", "H 1.202 0.345 2.477", "H 0.549 0.973 1.088", "H 2.435 -3.196 1.483", "H 1.178 -2.625 2.459", "H -0.390 -1.981 -0.346", "H 0.822 -1.886 -1.485", "H 1.568 1.125 -2.436", "H -0.292 4.282 -1.306", "H -1.885 3.442 -1.376", "H -0.897 3.339 0.093", "H -0.005 -0.505 -1.049", "H -2.395 -0.094 1.429", "H -0.980 -0.418 1.980", "H -2.267 0.967 -0.495", "H -3.357 1.731 0.314", "H -2.523 -2.960 -0.045", "H -1.902 -2.141 1.125"], "saddle 1": ["N -0.905 0.095 2.778", "Si 0.141 -0.725 1.685", "N -0.087 -2.131 0.716", "N 1.350 -1.300 2.788", "N 1.095 0.523 0.678", "F -1.377 0.073 0.270", "C -0.330 -0.155 -4.292", "C -0.287 0.011 -2.802", "O 0.720 0.373 -2.189", "O -1.420 -0.272 -2.196", "O 2.034 -2.157 -1.231", "O -1.727 2.708 0.107", "O -0.098 2.868 2.396", "H -0.891 -0.228 3.744", "H -1.855 0.299 2.479", "H 0.048 -3.021 1.196", "H -0.899 -2.178 0.106", "H 1.657 -0.700 3.550", "H 2.142 -1.829 2.428", "H 2.105 0.375 0.771", "H 0.907 1.478 1.019", "H -1.361 -0.142 -1.181", "H -1.124 0.483 -4.709", "H -0.586 -1.198 -4.533", "H 0.637 0.106 -4.738", "H 0.870 0.506 -0.336", "H 1.315 -2.194 -0.553", "H 1.842 -1.333 -1.710", "H -1.622 1.725 0.140", "H -1.265 2.978 -0.701", "H -0.667 2.987 1.604", "H -0.361 1.973 2.716"], "intermediate 1": ["N 0.630 2.223 -1.067", "Si 0.089 0.817 -0.175", "N -1.630 0.588 0.209", "N 1.201 -0.478 0.207", "N -0.234 -0.120 -1.921", "F 0.355 1.575 1.337", "C -1.831 -0.316 3.435", "C -2.331 -1.574 2.773", "O -2.698 -2.562 3.404", "O -2.360 -1.590 1.451", "O -0.044 -3.017 0.424", "O 2.427 -0.482 -3.159", "O 3.276 1.775 -1.836", "H 0.628 3.099 -0.545", "H 0.248 2.394 -1.996", "H -2.020 -0.700 0.986", "H -1.980 1.311 0.840", "H 1.779 -0.323 1.032", "H 1.796 -0.824 -0.545", "H -0.628 -1.054 -1.775", "H 0.643 -0.252 -2.457", "H -2.266 0.556 -0.590", "H -1.835 -0.432 4.525", "H -0.813 -0.092 3.082", "H -2.469 0.533 3.147", "H 2.524 -0.334 -4.112", "H 0.393 -2.126 0.390", "H -0.937 -2.805 0.748", "H -0.885 0.376 -2.536", "H 2.822 0.319 -2.733", "H 2.356 1.970 -1.493", "H 3.794 1.547 -1.049"], "saddle 2": ["N 0.607 2.213 -1.053", "Si 0.114 0.792 -0.168", "N -1.621 0.555 0.234", "N 1.224 -0.498 0.210", "N -0.223 -0.141 -1.904", "F 0.372 1.543 1.346", "C -1.859 -0.303 3.446", "C -2.315 -1.563 2.749", "O -2.670 -2.567 3.374", "O -2.313 -1.556 1.438", "O -0.095 -3.024 0.396", "O 2.423 -0.475 -3.150", "O 3.262 1.808 -1.863", "H 0.603 3.087 -0.530", "H 0.226 2.380 -1.983", "H -1.957 -0.590 0.927", "H -1.957 1.300 0.849", "H 1.805 -0.353 1.033", "H 1.805 -0.864 -0.543", "H -0.609 -1.079 -1.757", "H 0.652 -0.267 -2.446", "H -2.251 0.540 -0.571", "H -1.900 -0.428 4.534", "H -0.831 -0.062 3.135", "H -2.496 0.542 3.144", "H 2.513 -0.345 -4.105", "H 0.384 -2.156 0.375", "H -0.974 -2.765 0.731", "H -0.881 0.351 -2.516", "H 2.816 0.335 -2.741", "H 2.347 1.990 -1.505", "H 3.800 1.599 -1.084"], "intermediate 2": ["N 1.783 0.406 1.161", "Si 0.146 0.294 2.256", "N -0.202 1.944 1.848", "N 1.052 -0.372 3.539", "N -0.511 -0.928 1.008", "F -1.327 0.117 3.094", "C 1.276 -0.620 -3.639", "C 1.126 -0.423 -2.143", "O 1.282 0.742 -1.667", "O 0.810 -1.426 -1.433", "O -2.812 -0.064 -0.579", "O -1.079 1.999 -0.867", "O -1.811 -2.304 -1.980", "H 2.426 1.123 1.512", "H 1.597 0.626 0.159", "H 0.565 2.591 1.676", "H -0.852 2.040 0.098", "H 0.625 -0.584 4.435", "H 2.064 -0.448 3.561", "H 0.061 -1.094 0.145", "H -0.640 -1.843 1.454", "H 2.313 -0.472 1.162", "H 1.607 -1.640 -3.878", "H 1.966 0.118 -4.072", "H 0.285 -0.470 -4.101", "H -0.860 -2.099 -1.856", "H -1.448 -0.649 0.665", "H -3.713 0.244 -0.401", "H -0.275 1.585 -1.254", "H -2.270 0.749 -0.762", "H -0.922 2.407 2.400", "H -2.262 -1.552 -1.542"], "saddle 3": ["N -0.862 0.852 0.448", "Si -1.904 -0.545 0.310", "N -2.636 -0.813 1.842", "N -3.284 0.533 -0.582", "N -0.327 -1.654 0.465", "F -2.547 -1.791 -0.595", "C 3.514 1.169 -1.407", "C 2.257 0.339 -1.598", "O 1.505 0.583 -2.582", "O 2.006 -0.555 -0.729", "O 2.872 -0.358 1.808", "O 0.544 0.738 2.959", "O -1.049 -0.287 -2.428", "H -1.253 1.775 0.259", "H 0.051 0.803 0.000", "H -3.002 0.705 -1.554", "H -2.579 -0.085 2.550", "H -3.437 1.447 -0.143", "H -4.192 0.060 -0.610", "H -0.526 -2.640 0.281", "H 0.455 -1.361 -0.156", "H -3.532 -1.293 1.892", "H 4.358 0.529 -1.112", "H 3.337 1.880 -0.583", "H 3.767 1.736 -2.313", "H -0.024 0.828 2.155", "H 2.624 -0.412 0.844", "H 3.623 0.253 1.840", "H 0.040 -1.598 1.420", "H 1.384 0.370 2.604", "H -0.092 -0.026 -2.492", "H -1.090 -1.182 -2.793"], "intermediate 3": ["N -0.727 1.095 0.377", "Si -1.315 -0.615 0.261", "N -2.707 -0.290 -0.857", "N -2.362 -0.345 1.919", "N 0.171 -1.205 1.415", "F -1.795 -2.264 0.308", "C 4.130 1.104 -0.871", "C 2.892 0.283 -0.569", "O 2.027 0.168 -1.498", "O 2.751 -0.213 0.581", "O -1.743 -0.950 -3.269", "O 1.293 1.781 2.137", "O -0.132 -1.030 -1.119", "H -1.482 1.754 0.578", "H -0.305 1.424 -0.492", "H -3.243 0.136 1.719", "H -3.516 -0.895 -0.712", "H -1.882 0.216 2.631", "H -2.614 -1.235 2.361", "H 1.095 -0.885 1.062", "H 0.114 -0.856 2.375", "H -3.041 0.674 -0.847", "H 4.394 1.053 -1.936", "H 4.978 0.785 -0.250", "H 3.907 2.157 -0.627", "H 0.524 1.544 1.532", "H -1.596 -0.158 -3.808", "H -2.249 -0.628 -2.441", "H 0.208 -2.225 1.477", "H 1.999 1.197 1.804", "H 0.790 -0.523 -1.228", "H -0.565 -1.054 -2.015"], "saddle 4": ["N -0.816 1.096 0.266", "Si -1.585 -0.467 -0.228", "N -2.642 -0.567 1.206", "N -2.997 0.459 -1.283", "N -0.133 -1.546 0.526", "F -2.236 -1.927 -0.884", "C 3.879 1.041 -1.526", "C 2.585 0.298 -1.292", "O 1.611 0.603 -2.081", "O 2.484 -0.527 -0.361", "O 0.333 -0.879 3.566", "O 1.372 1.015 1.881", "O -0.563 -0.405 -1.790", "H -1.461 1.687 0.793", "H -0.481 1.668 -0.510", "H -2.646 0.861 -2.156", "H -2.986 -1.499 1.431", "H -3.414 1.220 -0.742", "H -3.758 -0.179 -1.531", "H -0.251 -2.535 0.295", "H 0.796 -1.255 0.180", "H -2.266 -0.163 2.063", "H 4.057 1.193 -2.600", "H 4.725 0.514 -1.067", "H 3.790 2.036 -1.058", "H 0.549 1.058 1.284", "H -0.504 -0.514 3.888", "H 0.734 -0.149 3.027", "H -0.104 -1.480 1.550", "H 2.002 0.513 1.333", "H 0.524 0.055 -1.882", "H -0.600 -1.226 -2.303"], "intermediate 4": ["N -0.377 1.007 0.520", "Si -1.140 -0.542 -0.021", "N -2.148 -0.662 1.496", "N -2.604 0.388 -1.001", "N 0.311 -1.648 0.743", "F -1.850 -2.019 -0.606", "C 4.387 0.810 -1.468", "C 3.076 0.139 -1.169", "O 2.082 0.545 -1.926", "O 2.941 -0.709 -0.283", "O -4.270 1.019 1.521", "O 1.885 0.904 2.088", "O -0.188 -0.472 -1.536", "H -1.005 1.587 1.078", "H -0.047 1.597 -0.244", "H -2.237 1.127 -1.606", "H -2.490 -1.607 1.674", "H -3.288 0.817 -0.366", "H -3.123 -0.256 -1.603", "H 0.167 -2.640 0.540", "H 1.230 -1.383 0.358", "H -1.636 -0.383 2.335", "H 4.623 0.709 -2.538", "H 5.191 0.380 -0.859", "H 4.294 1.887 -1.253", "H 1.045 0.930 1.526", "H -3.501 0.350 1.556", "H -5.074 0.479 1.530", "H 0.376 -1.561 1.760", "H 2.498 0.383 1.545", "H 1.170 0.081 -1.707", "H -0.298 -1.261 -2.084"], "saddle 5": ["N 0.601 0.736 0.485", "Si -0.116 -0.920 0.428", "N -0.261 -0.956 2.298", "N -1.969 -0.268 0.267", "N 1.660 -1.760 0.496", "F -0.755 -2.528 0.407", "C -1.326 2.832 -3.885", "C -1.290 1.701 -2.895", "O -0.209 0.955 -2.978", "O -2.187 1.492 -2.077", "O 1.941 -1.511 3.372", "O 2.758 0.882 2.272", "O -0.008 -0.969 -1.343", "H 0.010 1.434 0.940", "H 0.842 1.123 -0.427", "H -2.073 0.323 -0.575", "H -0.535 -0.050 2.686", "H -2.280 0.292 1.066", "H -2.634 -1.041 0.179", "H 1.655 -2.670 0.029", "H 2.359 -1.185 0.021", "H -0.970 -1.622 2.610", "H -0.466 3.496 -3.708", "H -2.260 3.399 -3.793", "H -1.226 2.432 -4.906", "H 2.024 0.868 1.592", "H 0.829 -1.255 2.902", "H 1.821 -1.759 4.300", "H 1.999 -1.913 1.457", "H 2.578 0.064 2.794", "H -0.192 0.180 -2.287", "H -0.320 -1.800 -1.728"], "intermediate 5": ["N 1.059 -2.516 -1.975", "Si 0.124 -1.763 -0.402", "N 0.714 0.002 -1.046", "N 1.573 -1.818 0.652", "N -0.945 -0.910 0.983", "F -1.234 -1.507 -1.454", "C -0.874 4.249 0.809", "C -0.270 2.867 0.991", "O 0.771 2.729 1.684", "O -0.861 1.896 0.414", "O -0.438 -3.324 0.055", "O -2.599 1.004 -1.536", "O 1.797 0.283 2.524", "H 1.910 -2.020 -2.261", "H 1.341 -3.478 -1.768", "H 0.483 0.152 -2.032", "H 1.722 0.152 -0.951", "H 1.691 -0.435 1.842", "H 2.471 -1.707 0.180", "H -1.932 -1.167 0.893", "H -0.909 0.126 0.976", "H 0.453 -2.559 -2.800", "H -0.319 5.014 1.367", "H -1.924 4.238 1.141", "H -0.875 4.505 -0.262", "H 1.389 1.093 2.138", "H 1.638 -2.677 1.198", "H -1.310 -3.547 -0.297", "H -2.045 1.451 -0.856", "H -2.214 0.110 -1.592", "H 0.254 0.774 -0.528", "H -0.642 -1.216 1.910"], "saddle 6": ["N 1.340 -0.506 0.710", "Si 0.531 -1.444 -0.690", "N -0.904 -0.146 -0.734", "N 1.199 -0.735 -2.142", "N -0.954 -2.780 -2.722", "F 1.735 -2.644 -0.688", "C -1.527 1.862 4.043", "C -0.856 1.636 2.698", "O -0.417 2.647 2.071", "O -0.744 0.444 2.285", "O -0.537 -2.430 0.153", "O 0.116 2.598 -0.530", "O 2.596 1.574 -1.233", "H 0.625 -0.072 1.347", "H 1.948 0.250 0.365", "H -1.407 -0.125 0.161", "H -1.584 -0.392 -1.460", "H 0.549 -0.305 -2.798", "H 1.822 -1.346 -2.670", "H -0.372 -3.606 -2.879", "H -1.065 -2.329 -3.633", "H 1.926 -1.121 1.282", "H -2.339 1.139 4.203", "H -1.907 2.888 4.140", "H -0.775 1.697 4.834", "H 1.791 2.083 -0.987", "H -1.876 -3.125 -2.447", "H -0.206 -3.328 0.296", "H -0.067 2.607 0.456", "H -0.263 3.419 -0.876", "H -0.592 0.826 -0.902", "H 2.213 0.763 -1.655"], "the products' complex": ["N 2.778 -1.949 0.110", "Si 1.299 -0.859 -0.582", "N -0.120 0.325 -1.105", "N 2.369 -0.132 -1.721", "N -2.216 -2.185 -1.230", "F 1.228 -0.185 0.920", "C -2.934 0.478 2.989", "C -2.139 0.936 1.776", "O -2.287 0.291 0.697", "O -1.349 1.918 1.917", "O 0.429 -2.231 -0.786", "O 0.228 3.027 0.072", "O 2.938 2.461 -0.396", "H 2.477 -2.495 0.923", "H 3.585 -1.394 0.413", "H -0.947 0.267 -0.466", "H -0.459 0.154 -2.057", "H 1.993 0.343 -2.539", "H 3.262 -0.562 -1.954", "H -2.515 -1.896 -2.165", "H -2.610 -1.512 -0.567", "H 3.122 -2.625 -0.580", "H -3.020 1.272 3.743", "H -2.405 -0.376 3.445", "H -3.934 0.129 2.692", "H 2.011 2.708 -0.187", "H -2.658 -3.088 -1.046", "H -0.569 -2.200 -0.994", "H -0.390 2.611 0.742", "H -0.178 3.869 -0.178", "H 0.162 1.314 -1.053", "H 2.848 1.586 -0.833"], "saddle 7": ["N 0.901 -0.107 -2.456", "Si 1.211 -0.277 -0.787", "N 2.876 -0.167 -0.637", "N 0.017 0.935 -0.159", "N 0.482 -1.880 -0.295", "F 1.475 -0.377 1.568", "C -4.401 -1.078 -0.488", "C -2.914 -0.786 -0.437", "O -2.186 -1.583 0.239", "O -2.464 0.223 -1.051", "O 1.457 3.425 0.004", "O 2.323 2.009 2.208", "O -0.910 -0.868 2.715", "H 1.490 -0.568 -3.145", "H -0.044 0.022 -2.811", "H 3.364 -0.240 0.248", "H 3.452 0.151 -1.412", "H -0.949 0.754 -0.567", "H -0.075 0.878 0.860", "H 0.601 -2.593 -1.025", "H -0.565 -1.783 -0.116", "H 2.044 1.074 2.003", "H -4.817 -0.999 0.530", "H -4.564 -2.114 -0.824", "H -4.933 -0.384 -1.152", "H 0.896 -2.233 0.575", "H 0.330 1.904 -0.365", "H 2.178 3.499 -0.639", "H 3.281 1.967 2.339", "H 1.861 2.979 0.790", "H 0.005 -0.711 2.380", "H -1.422 -1.074 1.908"], "intermediate 6": ["N 1.444 -0.628 -0.050", "Si 0.584 -1.328 -1.548", "N -0.850 -0.015 -1.193", "N 0.895 -0.554 -3.036", "N -0.514 -2.602 -1.137", "F 1.889 -2.403 -1.742", "C -1.927 1.003 3.507", "C -0.993 1.156 2.319", "O -0.790 2.308 1.843", "O -0.462 0.099 1.857", "O -0.910 -2.607 1.769", "O 0.254 2.635 -0.580", "O 2.838 1.808 -0.783", "H 0.795 -0.270 0.689", "H 2.053 0.172 -0.321", "H -1.274 -0.150 -0.268", "H -1.606 -0.078 -1.882", "H 0.347 0.205 -3.428", "H 1.610 -0.891 -3.673", "H -0.235 -3.551 -1.382", "H -1.513 -2.485 -1.299", "H 2.053 -1.326 0.386", "H -2.775 0.362 3.217", "H -2.305 1.971 3.859", "H -1.399 0.491 4.327", "H 1.939 2.221 -0.754", "H -0.746 -2.679 0.801", "H -0.817 -1.641 1.938", "H -0.102 2.519 0.351", "H -0.036 3.513 -0.868", "H -0.514 0.964 -1.199", "H 3.070 1.780 -1.723"]}, "run_times": ["search by a learned potential (OrbMol-v2) plus a model of solvation (32 atoms): 769 s on 32 vCPUs (Intel Xeon).", "convergence of saddles, with the descents to their ends, by B3LYP-D4 in C-PCM water, in PySCF, 13 runs (32 atoms): 389 to 1,127 s each on 8 vCPUs (AMD EPYC, Intel Xeon).", "relaxation of the lowest candidates by B3LYP-D4 in C-PCM water, in PySCF, 9 runs (32 atoms): 101 to 588 s each on 8 vCPUs (AMD EPYC, Intel Xeon).", "vibrations by B3LYP-D4 in C-PCM water, in PySCF, 15 runs (32 atoms): 609 to 1,029 s each on 32 vCPUs (AMD EPYC, Intel Xeon).", "def2-TZVPD single points in PySCF, in four functionals in SMD water, and in ωB97M-V also in C-PCM and a vacuum, 19 runs (32 atoms): 545 to 848 s each on 8 vCPUs (AMD EPYC, Intel Xeon).", "search by a learned potential (OrbMol-v2) plus a model of solvation, 3 runs (11 to 19 atoms): 122 to 799 s each on 16 vCPUs (AMD EPYC).", "relaxation of the lowest candidates by B3LYP-D4 in C-PCM water, in PySCF, 5 runs (2 to 19 atoms): 12 to 205 s each on 4 vCPUs (AMD EPYC, Intel Xeon).", "vibrations by B3LYP-D4 in C-PCM water, in PySCF, 4 runs (2 to 13 atoms): 7 to 189 s each on 4 vCPUs (AMD EPYC).", "vibrations by B3LYP-D4 in C-PCM water, in PySCF (19 atoms): 214 s on 16 vCPUs (AMD EPYC).", "search by a learned potential (OrbMol-v2) plus a model of solvation, 2 runs (2 to 4 atoms): 11 to 14 s each on 4 vCPUs (AMD EPYC).", "def2-TZVPD single points in PySCF, in four functionals in SMD water, and in ωB97M-V also in C-PCM and a vacuum, 5 runs (2 to 19 atoms): 11 to 358 s each on 4 vCPUs (AMD EPYC)."]}